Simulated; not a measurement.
{"material": "amorphous Hf₀.₈Ba₀.₂O₁.₈ on GaN", "family": "amorphous insulators on GaN and silicon carbide", "design": {"channel": "GaN", "host": "Hf", "guest": "Ba", "share": 0.2, "nitrogen": 0}, "what": "one periodic stack of amorphous Hf₀.₈Ba₀.₂O₁.₈ and GaN(0001), with two interfaces", "formula": "Ba7Ga120Hf28H18N120O72", "method": "Quenched from the melt with the learned potential PET-MAD, and partly relaxed in r²SCAN with the channel's inner planes held. The barriers use this stack's line-up, HSE06 edges for the channel, and dielectric-dependent PBE0 edges for the vibrating glass. The channel is two mirrored halves, whose backs are capped with hydrogen and face each other across a gap.", "check_against_measurements": {"summary": "Barriers for holes were compared with 18 photoemission values from three groups, mostly of simple oxides on GaN. A change of insulator within one group's values was 0.63 eV off, against 1.03 eV for predicting no change, but among the metal oxides alone it was hardly better than predicting no change. Barriers for electrons failed the same check (1.6 eV off, no better than no change), and oxynitrides, the interface's own dipole and the other properties are unchecked.", "properties": {"barrier for holes": {"bar": "missed, with an error in a change of 0.63 eV, where 0.5 was allowed and predicting no change gives 1.03", "least_change_taken_as_resolved": "0.65 eV"}}, "failed": {"barrier for electrons": "an error in a change of 1.63 eV, against a bar of 0.50 and 1.60 for predicting no change"}}, "known_limit": "Against 12 measured cases on GaN and SiC, ten of this method's conduction edges were within about 0.8 eV, as often high as low. MgO's was about 3 eV too low, and that of an oxide of Al and Ti 1.5 eV too high. So a change in the barrier for electrons between insulators was no better than predicting none.", "caveats": ["By our own rule, a cell is partly crystallised if its cations' strongest Bragg peak is over half a perfect crystal's. Glassy ones have 0.15 to 0.4 of it, and some lie between.", "The hybrid's gaps of these glasses can miss those of real films by about 2 eV either way. Silica's is 9.9 eV against a measured 8.9 (Afanas'ev and Stesmans, 2000), and MgO's barriers on GaN are 2.3 eV for holes and 0.1 for electrons, against a measured 1.2 and 2.8 (Supardan and colleagues, 2019)."], "against_photoemission": "This very pair wasn't compared. In the check's HfO₂ on GaN, the barrier for holes is 0.31 eV above the median of 2 series of measurements (whose values span 1.3 eV). This design may miss by another amount.", "quench_ps": 13.8, "partly_crystallised": false, "strongest_bragg_peak_of_the_cations": 0.282, "barriers_ev": {"electrons": 2.509, "holes": 0.496}, "r2scan_gap_at_one_k_point_ev": 1.808, "largest_force_left_ev_angstrom": 0.11, "structure_from_learned_potential": {"lattice_angstrom": [[9.567, 5.524, 0.0], [-9.567, 5.524, 0.0], [0.0, 0.0, 45.801]], "sites_fractional": [["Ga", 0.0034, 0.5012, 0.6126], ["Ga", 0.1694, 0.8319, 0.6115], ["Ga", 0.0027, 0.0009, 0.6124], ["Ga", 0.1712, 0.3334, 0.6125], ["Ga", 0.3304, 0.6616, 0.6099], ["Ga", 0.3304, 0.1629, 0.6142], ["Ga", 0.4979, 0.497, 0.6147], ["Ga", 0.6655, 0.8313, 0.6026], ["Ga", 0.4992, 0.0006, 0.6121], ["Ga", 0.6619, 0.3274, 0.6135], ["Ga", 0.8352, 0.6634, 0.6127], ["Ga", 0.8399, 0.1775, 0.6122], ["N", 0.167, 0.6659, 0.597], ["N", 0.3335, 0.9999, 0.5981], ["N", 0.1677, 0.1651, 0.5983], ["N", 0.3384, 0.4999, 0.5975], ["N", 0.4989, 0.8333, 0.5977], ["N", 0.4964, 0.3313, 0.5996], ["N", 0.6671, 0.6635, 0.5989], ["N", 0.8333, 0.0023, 0.5991], ["N", 0.6671, 0.1652, 0.5986], ["N", 0.8305, 0.4944, 0.5989], ["N", 0.9998, 0.8317, 0.599], ["N", 0.0073, 0.3374, 0.5978], ["Ga", 0.1658, 0.6662, 0.5552], ["Ga", 0.3329, 0.0005, 0.5558], ["Ga", 0.168, 0.1672, 0.556], ["Ga", 0.3341, 0.4993, 0.5556], ["Ga", 0.4974, 0.8337, 0.5545], ["Ga", 0.4991, 0.3326, 0.5567], ["Ga", 0.6663, 0.6627, 0.5551], ["Ga", 0.8363, 0.0033, 0.555], ["Ga", 0.6668, 0.167, 0.556], ["Ga", 0.833, 0.4984, 0.5563], ["Ga", 0.0001, 0.833, 0.5561], ["Ga", 0.0019, 0.3348, 0.5557], ["N", 0.0, 0.5, 0.5419], ["N", 0.1667, 0.8333, 0.5419], ["N", 0.0, 0.0, 0.5419], ["N", 0.1667, 0.3333, 0.5419], ["N", 0.3333, 0.6667, 0.5419], ["N", 0.3333, 0.1667, 0.5419], ["N", 0.5, 0.5, 0.5419], ["N", 0.6667, 0.8333, 0.5419], ["N", 0.5, 0.0, 0.5419], ["N", 0.6667, 0.3333, 0.5419], ["N", 0.8333, 0.6667, 0.5419], ["N", 0.8333, 0.1667, 0.5419], ["Ga", 0.0, 0.5, 0.4992], ["Ga", 0.1667, 0.8333, 0.4992], ["Ga", 0.0, 0.0, 0.4992], ["Ga", 0.1667, 0.3333, 0.4992], ["Ga", 0.3333, 0.6667, 0.4992], ["Ga", 0.3333, 0.1667, 0.4992], ["Ga", 0.5, 0.5, 0.4992], ["Ga", 0.6667, 0.8333, 0.4992], ["Ga", 0.5, 0.0, 0.4992], ["Ga", 0.6667, 0.3333, 0.4992], ["Ga", 0.8333, 0.6667, 0.4992], ["Ga", 0.8333, 0.1667, 0.4992], ["N", 0.1667, 0.6667, 0.4852], ["N", 0.3333, 1.0, 0.4852], ["N", 0.1667, 0.1667, 0.4852], ["N", 0.3333, 0.5, 0.4852], ["N", 0.5, 0.8333, 0.4852], ["N", 0.5, 0.3333, 0.4852], ["N", 0.6667, 0.6667, 0.4852], ["N", 0.8333, 1.0, 0.4852], ["N", 0.6667, 0.1667, 0.4852], ["N", 0.8333, 0.5, 0.4852], ["N", 0.0, 0.8333, 0.4852], ["N", 1.0, 0.3333, 0.4852], ["Ga", 0.1667, 0.6667, 0.4425], ["Ga", 0.3333, 1.0, 0.4425], ["Ga", 0.1667, 0.1667, 0.4425], ["Ga", 0.3333, 0.5, 0.4425], ["Ga", 0.5, 0.8333, 0.4425], ["Ga", 0.5, 0.3333, 0.4425], ["Ga", 0.6667, 0.6667, 0.4425], ["Ga", 0.8333, 1.0, 0.4425], ["Ga", 0.6667, 0.1667, 0.4425], ["Ga", 0.8333, 0.5, 0.4425], ["Ga", 0.0, 0.8333, 0.4425], ["Ga", 1.0, 0.3333, 0.4425], ["N", 0.0, 0.5, 0.4285], ["N", 0.1667, 0.8333, 0.4285], ["N", 0.0, 0.0, 0.4285], ["N", 0.1667, 0.3333, 0.4285], ["N", 0.3333, 0.6667, 0.4285], ["N", 0.3333, 0.1667, 0.4285], ["N", 0.5, 0.5, 0.4285], ["N", 0.6667, 0.8333, 0.4285], ["N", 0.5, 0.0, 0.4285], ["N", 0.6667, 0.3333, 0.4285], ["N", 0.8333, 0.6667, 0.4285], ["N", 0.8333, 0.1667, 0.4285], ["Ga", 0.0, 0.5, 0.3858], ["Ga", 0.1667, 0.8333, 0.3858], ["Ga", 0.0, 0.0, 0.3858], ["Ga", 0.1667, 0.3333, 0.3858], ["Ga", 0.3333, 0.6667, 0.3858], ["Ga", 0.3333, 0.1667, 0.3858], ["Ga", 0.5, 0.5, 0.3858], ["Ga", 0.6667, 0.8333, 0.3858], ["Ga", 0.5, 0.0, 0.3858], ["Ga", 0.6667, 0.3333, 0.3858], ["Ga", 0.8333, 0.6667, 0.3858], ["Ga", 0.8333, 0.1667, 0.3858], ["N", 0.1667, 0.6667, 0.3718], ["N", 0.3333, 1.0, 0.3718], ["N", 0.1667, 0.1667, 0.3718], ["N", 0.3333, 0.5, 0.3718], ["N", 0.5, 0.8333, 0.3718], ["N", 0.5, 0.3333, 0.3718], ["N", 0.6667, 0.6667, 0.3718], ["N", 0.8333, 1.0, 0.3718], ["N", 0.6667, 0.1667, 0.3718], ["N", 0.8333, 0.5, 0.3718], ["N", 0.0, 0.8333, 0.3718], ["N", 1.0, 0.3333, 0.3718], ["H", 0.3333, 1.0, 0.3495], ["H", 0.1667, 0.1667, 0.3495], ["H", 0.3333, 0.5, 0.3495], ["H", 0.5, 0.8333, 0.3495], ["H", 0.6667, 0.6667, 0.3495], ["H", 0.6667, 0.1667, 0.3495], ["H", 0.8333, 0.5, 0.3495], ["H", 0.0, 0.8333, 0.3495], ["H", 1.0, 0.3333, 0.3495], ["Ga", 0.9945, 0.501, 0.0009], ["Ga", 0.1737, 0.8324, 0.999], ["Ga", 0.9841, 0.9832, 0.0024], ["Ga", 0.1615, 0.3296, 0.9976], ["Ga", 0.3279, 0.6603, 0.9999], ["Ga", 0.3316, 0.1662, 0.9984], ["Ga", 0.4933, 0.4955, 0.9979], ["Ga", 0.6861, 0.8351, 0.9997], ["Ga", 0.5048, 0.0043, 0.0101], ["Ga", 0.6659, 0.3418, 0.9991], ["Ga", 0.8328, 0.6796, 0.0015], ["Ga", 0.824, 0.1611, 0.9967], ["N", 0.1666, 0.6656, 0.015], ["N", 0.3347, 0.0013, 0.0145], ["N", 0.1576, 0.1571, 0.0118], ["N", 0.3288, 0.4952, 0.0137], ["N", 0.5068, 0.8331, 0.0108], ["N", 0.4949, 0.332, 0.0139], ["N", 0.6573, 0.6597, 0.0146], ["N", 0.8327, 0.0053, 0.0157], ["N", 0.6684, 0.1756, 0.0147], ["N", 0.8297, 0.5077, 0.0142], ["N", 0.0088, 0.8322, 0.0149], ["N", 0.9929, 0.3293, 0.012], ["Ga", 0.1664, 0.6665, 0.0568], ["Ga", 0.3305, 0.0004, 0.0576], ["Ga", 0.1658, 0.1662, 0.0557], ["Ga", 0.333, 0.4984, 0.0561], ["Ga", 0.5008, 0.83, 0.057], ["Ga", 0.4995, 0.3335, 0.0561], ["Ga", 0.6646, 0.6644, 0.057], ["Ga", 0.8333, 0.0016, 0.0575], ["Ga", 0.6707, 0.1715, 0.0575], ["Ga", 0.8329, 0.5011, 0.0567], ["Ga", 0.0015, 0.8329, 0.0574], ["Ga", 0.9995, 0.3324, 0.0554], ["N", 0.0, 0.5, 0.0707], ["N", 0.1667, 0.8333, 0.0707], ["N", 0.0, 0.0, 0.0707], ["N", 0.1667, 0.3333, 0.0707], ["N", 0.3333, 0.6667, 0.0707], ["N", 0.3333, 0.1667, 0.0707], ["N", 0.5, 0.5, 0.0707], ["N", 0.6667, 0.8333, 0.0707], ["N", 0.5, 0.0, 0.0707], ["N", 0.6667, 0.3333, 0.0707], ["N", 0.8333, 0.6667, 0.0707], ["N", 0.8333, 0.1667, 0.0707], ["Ga", 0.0, 0.5, 0.1134], ["Ga", 0.1667, 0.8333, 0.1134], ["Ga", 0.0, 0.0, 0.1134], ["Ga", 0.1667, 0.3333, 0.1134], ["Ga", 0.3333, 0.6667, 0.1134], ["Ga", 0.3333, 0.1667, 0.1134], ["Ga", 0.5, 0.5, 0.1134], ["Ga", 0.6667, 0.8333, 0.1134], ["Ga", 0.5, 0.0, 0.1134], ["Ga", 0.6667, 0.3333, 0.1134], ["Ga", 0.8333, 0.6667, 0.1134], ["Ga", 0.8333, 0.1667, 0.1134], ["N", 0.1667, 0.6667, 0.1274], ["N", 0.3333, 1.0, 0.1274], ["N", 0.1667, 0.1667, 0.1274], ["N", 0.3333, 0.5, 0.1274], ["N", 0.5, 0.8333, 0.1274], ["N", 0.5, 0.3333, 0.1274], ["N", 0.6667, 0.6667, 0.1274], ["N", 0.8333, 1.0, 0.1274], ["N", 0.6667, 0.1667, 0.1274], ["N", 0.8333, 0.5, 0.1274], ["N", 0.0, 0.8333, 0.1274], ["N", 1.0, 0.3333, 0.1274], ["Ga", 0.1667, 0.6667, 0.1701], ["Ga", 0.3333, 1.0, 0.1701], ["Ga", 0.1667, 0.1667, 0.1701], ["Ga", 0.3333, 0.5, 0.1701], ["Ga", 0.5, 0.8333, 0.1701], ["Ga", 0.5, 0.3333, 0.1701], ["Ga", 0.6667, 0.6667, 0.1701], ["Ga", 0.8333, 1.0, 0.1701], ["Ga", 0.6667, 0.1667, 0.1701], ["Ga", 0.8333, 0.5, 0.1701], ["Ga", 0.0, 0.8333, 0.1701], ["Ga", 1.0, 0.3333, 0.1701], ["N", 0.0, 0.5, 0.1841], ["N", 0.1667, 0.8333, 0.1841], ["N", 0.0, 0.0, 0.1841], ["N", 0.1667, 0.3333, 0.1841], ["N", 0.3333, 0.6667, 0.1841], ["N", 0.3333, 0.1667, 0.1841], ["N", 0.5, 0.5, 0.1841], ["N", 0.6667, 0.8333, 0.1841], ["N", 0.5, 0.0, 0.1841], ["N", 0.6667, 0.3333, 0.1841], ["N", 0.8333, 0.6667, 0.1841], ["N", 0.8333, 0.1667, 0.1841], ["Ga", 0.0, 0.5, 0.2268], ["Ga", 0.1667, 0.8333, 0.2268], ["Ga", 0.0, 0.0, 0.2268], ["Ga", 0.1667, 0.3333, 0.2268], ["Ga", 0.3333, 0.6667, 0.2268], ["Ga", 0.3333, 0.1667, 0.2268], ["Ga", 0.5, 0.5, 0.2268], ["Ga", 0.6667, 0.8333, 0.2268], ["Ga", 0.5, 0.0, 0.2268], ["Ga", 0.6667, 0.3333, 0.2268], ["Ga", 0.8333, 0.6667, 0.2268], ["Ga", 0.8333, 0.1667, 0.2268], ["N", 0.1667, 0.6667, 0.2408], ["N", 0.3333, 1.0, 0.2408], ["N", 0.1667, 0.1667, 0.2408], ["N", 0.3333, 0.5, 0.2408], ["N", 0.5, 0.8333, 0.2408], ["N", 0.5, 0.3333, 0.2408], ["N", 0.6667, 0.6667, 0.2408], ["N", 0.8333, 1.0, 0.2408], ["N", 0.6667, 0.1667, 0.2408], ["N", 0.8333, 0.5, 0.2408], ["N", 0.0, 0.8333, 0.2408], ["N", 1.0, 0.3333, 0.2408], ["H", 0.3333, 1.0, 0.2631], ["H", 0.1667, 0.1667, 0.2631], ["H", 0.3333, 0.5, 0.2631], ["H", 0.5, 0.8333, 0.2631], ["H", 0.6667, 0.6667, 0.2631], ["H", 0.6667, 0.1667, 0.2631], ["H", 0.8333, 0.5, 0.2631], ["H", 0.0, 0.8333, 0.2631], ["H", 1.0, 0.3333, 0.2631], ["O", 0.2277, 0.4825, 0.7675], ["O", 0.7604, 0.1015, 0.96], ["O", 0.1373, 0.0555, 0.809], ["Hf", 0.6761, 0.4904, 0.6798], ["O", 0.4432, 0.2391, 0.854], ["O", 0.1261, 0.4227, 0.6993], ["O", 0.457, 0.1634, 0.7666], ["O", 0.3397, 0.3376, 0.9115], ["O", 0.4836, 0.9869, 0.6523], ["O", 0.5709, 0.3145, 0.706], ["Hf", 0.9546, 0.042, 0.8099], ["Hf", 0.9303, 0.3536, 0.6833], ["O", 0.176, 0.5324, 0.8236], ["O", 0.8051, 0.1719, 0.7065], ["Hf", 0.5306, 0.1189, 0.8722], ["O", 0.322, 0.9727, 0.868], ["Ba", 0.8332, 0.6048, 0.8125], ["Hf", 0.3362, 0.8028, 0.6779], ["O", 0.3169, 0.1295, 0.6547], ["O", 0.6108, 0.6606, 0.7993], ["O", 0.176, 0.8102, 0.6513], ["O", 0.5141, 0.5111, 0.6558], ["Hf", 0.1545, 0.3769, 0.8509], ["O", 0.2093, 0.2344, 0.8621], ["Hf", 0.0121, 0.6885, 0.6795], ["Hf", 0.2448, 0.7422, 0.8126], ["O", 0.7315, 0.2729, 0.8715], ["O", 0.8604, 0.7224, 0.7631], ["O", 0.0836, 0.6376, 0.7836], ["Hf", 0.133, 0.8028, 0.8796], ["O", 0.3017, 0.6456, 0.9604], ["O", 0.6981, 0.8831, 0.7294], ["Hf", 0.4886, 0.8342, 0.7389], ["O", 0.3446, 0.1716, 0.9587], ["O", 0.0867, 0.9564, 0.875], ["Hf", 0.6831, 0.6866, 0.7483], ["O", 0.0224, 0.2585, 0.8147], ["O", 0.8554, 0.3726, 0.8084], ["Hf", 0.1586, 0.3267, 0.7355], ["O", 0.8301, 0.6458, 0.6529], ["Ba", 0.8546, 0.3141, 0.9224], ["O", 0.2729, 0.7566, 0.9002], ["Hf", 0.8137, 0.0927, 0.7452], ["O", 0.5159, 0.1685, 0.9136], ["Hf", 0.4311, 0.4054, 0.8701], ["O", 0.5954, 0.1236, 0.8273], ["Hf", 0.4721, 0.1366, 0.6812], ["O", 0.4209, 0.7055, 0.7012], ["O", 0.0108, 0.515, 0.6523], ["Hf", 0.4862, 0.0412, 0.7916], ["O", 0.9997, 0.0143, 0.6518], ["O", 0.8587, 0.4909, 0.6954], ["Ba", 0.7273, 0.6988, 0.9178], ["O", 0.9754, 0.5208, 0.9623], ["O", 0.5551, 0.4718, 0.76], ["Hf", 0.8144, 0.2261, 0.8382], ["O", 0.8337, 0.8301, 0.9734], ["O", 0.4364, 0.7784, 0.8322], ["O", 0.4852, 0.6714, 0.7567], ["O", 0.4578, 0.9648, 0.7064], ["Hf", 0.0426, 0.4389, 0.7888], ["Ba", 0.4889, 0.942, 0.9404], ["Hf", 0.6491, 0.805, 0.8287], ["O", 0.7679, 0.0261, 0.8267], ["O", 0.6663, 0.3606, 0.9596], ["O", 0.0311, 0.8663, 0.6976], ["O", 0.6007, 0.7048, 0.8656], ["O", 0.2816, 0.2879, 0.7641], ["O", 0.3437, 0.3874, 0.7111], ["Hf", 0.4364, 0.743, 0.8798], ["O", 0.9998, 0.6873, 0.9108], ["Ba", 0.1286, 0.1108, 0.9256], ["O", 0.3766, 0.4378, 0.8266], ["Ba", 0.1194, 0.8921, 0.7566], ["O", 0.3406, 0.659, 0.6496], ["O", 0.0551, 0.1371, 0.7139], ["Hf", 0.3352, 0.5002, 0.6778], ["O", 0.4933, 0.4957, 0.9574], ["O", 0.5566, 0.9532, 0.885], ["O", 0.1329, 0.4868, 0.9185], ["O", 0.3122, 0.1099, 0.7103], ["Ba", 0.7577, 0.9521, 0.6753], ["Hf", 0.2404, 0.0779, 0.8455], ["O", 0.0921, 0.7179, 0.8412], ["O", 0.8491, 0.8461, 0.8258], ["Hf", 0.1303, 0.6524, 0.9373], ["Hf", 0.4073, 0.4945, 0.785], ["O", 0.1716, 0.7193, 0.704], ["O", 0.6291, 0.0288, 0.7634], ["O", 0.6249, 0.3046, 0.6533], ["O", 0.5953, 0.4576, 0.897], ["O", 0.3687, 0.8386, 0.7724], ["O", 0.8623, 0.2094, 0.6512], ["O", 0.1773, 0.3294, 0.9582], ["O", 0.9148, 0.0191, 0.7688], ["O", 0.9706, 0.2952, 0.7541], ["Hf", 0.135, 0.062, 0.6849], ["Hf", 0.3093, 0.4968, 0.9313], ["O", 0.2043, 0.8387, 0.9597], ["O", 0.2997, 0.9519, 0.8121], ["O", 0.2161, 0.3489, 0.6508], ["O", 0.6809, 0.6261, 0.7076], ["Hf", 0.4328, 0.2854, 0.7394], ["Hf", 0.5048, 0.3251, 0.9346], ["O", 0.4848, 0.6956, 0.9186], ["O", 0.3172, 0.5154, 0.878], ["O", 0.9716, 0.2882, 0.8693]]}, "structure_after_r2scan": {"lattice_angstrom": [[9.567, 5.524, 0.0], [-9.567, 5.524, 0.0], [0.0, 0.0, 45.801]], "sites_fractional": [["Ga", 0.0033, 0.5024, 0.6128], ["Ga", 0.1699, 0.8331, 0.6119], ["Ga", 0.0034, 0.0025, 0.6127], ["Ga", 0.171, 0.334, 0.6132], ["Ga", 0.3301, 0.6627, 0.6104], ["Ga", 0.3308, 0.1644, 0.6144], ["Ga", 0.4978, 0.4981, 0.6151], ["Ga", 0.6656, 0.8323, 0.603], ["Ga", 0.4992, 0.0019, 0.6127], ["Ga", 0.6625, 0.329, 0.6138], ["Ga", 0.8357, 0.6647, 0.613], ["Ga", 0.8401, 0.1793, 0.6126], ["N", 0.1672, 0.6672, 0.5971], ["N", 0.3339, 0.0013, 0.5982], ["N", 0.1683, 0.1667, 0.5984], ["N", 0.3381, 0.501, 0.5979], ["N", 0.4987, 0.8344, 0.5979], ["N", 0.4971, 0.3327, 0.5997], ["N", 0.6672, 0.6645, 0.599], ["N", 0.8337, 0.0037, 0.5992], ["N", 0.6671, 0.1663, 0.5987], ["N", 0.8309, 0.4958, 0.599], ["N", 0.0005, 0.8332, 0.5991], ["N", 0.0077, 0.3387, 0.598], ["Ga", 0.1658, 0.6664, 0.5554], ["Ga", 0.333, 0.0008, 0.5561], ["Ga", 0.1681, 0.1676, 0.5563], ["Ga", 0.334, 0.4993, 0.556], ["Ga", 0.4973, 0.8338, 0.5548], ["Ga", 0.499, 0.3327, 0.557], ["Ga", 0.6663, 0.6628, 0.5554], ["Ga", 0.8364, 0.0036, 0.5554], ["Ga", 0.6667, 0.1672, 0.5563], ["Ga", 0.8329, 0.4985, 0.5565], ["Ga", 0.0003, 0.8333, 0.5564], ["Ga", 0.0023, 0.3352, 0.556], ["N", 0.0, 0.5, 0.5419], ["N", 0.1667, 0.8333, 0.5419], ["N", 0.0, 0.0, 0.5419], ["N", 0.1667, 0.3333, 0.5419], ["N", 0.3333, 0.6667, 0.5419], ["N", 0.3333, 0.1667, 0.5419], ["N", 0.5, 0.5, 0.5419], ["N", 0.6667, 0.8333, 0.5419], ["N", 0.5, 0.0, 0.5419], ["N", 0.6667, 0.3333, 0.5419], ["N", 0.8333, 0.6667, 0.5419], ["N", 0.8333, 0.1667, 0.5419], ["Ga", 0.0, 0.5, 0.4992], ["Ga", 0.1667, 0.8333, 0.4992], ["Ga", 0.0, 0.0, 0.4992], ["Ga", 0.1667, 0.3333, 0.4992], ["Ga", 0.3333, 0.6667, 0.4992], ["Ga", 0.3333, 0.1667, 0.4992], ["Ga", 0.5, 0.5, 0.4992], ["Ga", 0.6667, 0.8333, 0.4992], ["Ga", 0.5, 0.0, 0.4992], ["Ga", 0.6667, 0.3333, 0.4992], ["Ga", 0.8333, 0.6667, 0.4992], ["Ga", 0.8333, 0.1667, 0.4992], ["N", 0.1667, 0.6667, 0.4852], ["N", 0.3333, 1.0, 0.4852], ["N", 0.1667, 0.1667, 0.4852], ["N", 0.3333, 0.5, 0.4852], ["N", 0.5, 0.8333, 0.4852], ["N", 0.5, 0.3333, 0.4852], ["N", 0.6667, 0.6667, 0.4852], ["N", 0.8333, 1.0, 0.4852], ["N", 0.6667, 0.1667, 0.4852], ["N", 0.8333, 0.5, 0.4852], ["N", 0.0, 0.8333, 0.4852], ["N", 1.0, 0.3333, 0.4852], ["Ga", 0.1667, 0.6667, 0.4425], ["Ga", 0.3333, 1.0, 0.4425], ["Ga", 0.1667, 0.1667, 0.4425], ["Ga", 0.3333, 0.5, 0.4425], ["Ga", 0.5, 0.8333, 0.4425], ["Ga", 0.5, 0.3333, 0.4425], ["Ga", 0.6667, 0.6667, 0.4425], ["Ga", 0.8333, 1.0, 0.4425], ["Ga", 0.6667, 0.1667, 0.4425], ["Ga", 0.8333, 0.5, 0.4425], ["Ga", 0.0, 0.8333, 0.4425], ["Ga", 1.0, 0.3333, 0.4425], ["N", 0.0, 0.5, 0.4285], ["N", 0.1667, 0.8333, 0.4285], ["N", 0.0, 0.0, 0.4285], ["N", 0.1667, 0.3333, 0.4285], ["N", 0.3333, 0.6667, 0.4285], ["N", 0.3333, 0.1667, 0.4285], ["N", 0.5, 0.5, 0.4285], ["N", 0.6667, 0.8333, 0.4285], ["N", 0.5, 0.0, 0.4285], ["N", 0.6667, 0.3333, 0.4285], ["N", 0.8333, 0.6667, 0.4285], ["N", 0.8333, 0.1667, 0.4285], ["Ga", 0.0, 0.5, 0.3858], ["Ga", 0.1667, 0.8333, 0.3858], ["Ga", 0.0, 0.0, 0.3858], ["Ga", 0.1667, 0.3333, 0.3858], ["Ga", 0.3333, 0.6667, 0.3858], ["Ga", 0.3333, 0.1667, 0.3858], ["Ga", 0.5, 0.5, 0.3858], ["Ga", 0.6667, 0.8333, 0.3858], ["Ga", 0.5, 0.0, 0.3858], ["Ga", 0.6667, 0.3333, 0.3858], ["Ga", 0.8333, 0.6667, 0.3858], ["Ga", 0.8333, 0.1667, 0.3858], ["N", 0.1667, 0.6667, 0.3718], ["N", 0.3333, 1.0, 0.3718], ["N", 0.1667, 0.1667, 0.3718], ["N", 0.3333, 0.5, 0.3718], ["N", 0.5, 0.8333, 0.3718], ["N", 0.5, 0.3333, 0.3718], ["N", 0.6667, 0.6667, 0.3718], ["N", 0.8333, 1.0, 0.3718], ["N", 0.6667, 0.1667, 0.3718], ["N", 0.8333, 0.5, 0.3718], ["N", 0.0, 0.8333, 0.3718], ["N", 1.0, 0.3333, 0.3718], ["H", 0.3333, 1.0, 0.3495], ["H", 0.1667, 0.1667, 0.3495], ["H", 0.3333, 0.5, 0.3495], ["H", 0.5, 0.8333, 0.3495], ["H", 0.6667, 0.6667, 0.3495], ["H", 0.6667, 0.1667, 0.3495], ["H", 0.8333, 0.5, 0.3495], ["H", 0.0, 0.8333, 0.3495], ["H", 1.0, 0.3333, 0.3495], ["Ga", 0.9959, 0.5019, 0.0009], ["Ga", 0.1744, 0.8324, 0.9993], ["Ga", 0.9849, 0.9832, 0.002], ["Ga", 0.1636, 0.331, 0.9976], ["Ga", 0.3286, 0.6605, 1.0], ["Ga", 0.3331, 0.1672, 0.9981], ["Ga", 0.4948, 0.4967, 0.9981], ["Ga", 0.6871, 0.8359, 0.9997], ["Ga", 0.5055, 0.0047, 0.0097], ["Ga", 0.667, 0.3429, 0.9994], ["Ga", 0.8344, 0.68, 0.0011], ["Ga", 0.8263, 0.1618, 0.997], ["N", 0.1678, 0.6658, 0.0152], ["N", 0.3358, 0.0023, 0.0146], ["N", 0.159, 0.1577, 0.0117], ["N", 0.3305, 0.4963, 0.014], ["N", 0.5073, 0.8335, 0.0113], ["N", 0.4959, 0.3328, 0.014], ["N", 0.6596, 0.6611, 0.0147], ["N", 0.8338, 0.0051, 0.0159], ["N", 0.6694, 0.1759, 0.0146], ["N", 0.8311, 0.5085, 0.0143], ["N", 0.0094, 0.8324, 0.0151], ["N", 0.995, 0.3305, 0.0123], ["Ga", 0.1664, 0.6664, 0.0568], ["Ga", 0.3307, 0.0006, 0.0573], ["Ga", 0.1657, 0.166, 0.0553], ["Ga", 0.333, 0.4986, 0.056], ["Ga", 0.5009, 0.8301, 0.0566], ["Ga", 0.4995, 0.3337, 0.056], ["Ga", 0.665, 0.6646, 0.0568], ["Ga", 0.8335, 0.0015, 0.0574], ["Ga", 0.6707, 0.1714, 0.0573], ["Ga", 0.833, 0.5015, 0.0565], ["Ga", 0.0014, 0.8328, 0.0572], ["Ga", 0.9998, 0.3327, 0.0552], ["N", 0.0, 0.5, 0.0707], ["N", 0.1667, 0.8333, 0.0707], ["N", 0.0, 0.0, 0.0707], ["N", 0.1667, 0.3333, 0.0707], ["N", 0.3333, 0.6667, 0.0707], ["N", 0.3333, 0.1667, 0.0707], ["N", 0.5, 0.5, 0.0707], ["N", 0.6667, 0.8333, 0.0707], ["N", 0.5, 0.0, 0.0707], ["N", 0.6667, 0.3333, 0.0707], ["N", 0.8333, 0.6667, 0.0707], ["N", 0.8333, 0.1667, 0.0707], ["Ga", 0.0, 0.5, 0.1134], ["Ga", 0.1667, 0.8333, 0.1134], ["Ga", 0.0, 0.0, 0.1134], ["Ga", 0.1667, 0.3333, 0.1134], ["Ga", 0.3333, 0.6667, 0.1134], ["Ga", 0.3333, 0.1667, 0.1134], ["Ga", 0.5, 0.5, 0.1134], ["Ga", 0.6667, 0.8333, 0.1134], ["Ga", 0.5, 0.0, 0.1134], ["Ga", 0.6667, 0.3333, 0.1134], ["Ga", 0.8333, 0.6667, 0.1134], ["Ga", 0.8333, 0.1667, 0.1134], ["N", 0.1667, 0.6667, 0.1274], ["N", 0.3333, 1.0, 0.1274], ["N", 0.1667, 0.1667, 0.1274], ["N", 0.3333, 0.5, 0.1274], ["N", 0.5, 0.8333, 0.1274], ["N", 0.5, 0.3333, 0.1274], ["N", 0.6667, 0.6667, 0.1274], ["N", 0.8333, 1.0, 0.1274], ["N", 0.6667, 0.1667, 0.1274], ["N", 0.8333, 0.5, 0.1274], ["N", 0.0, 0.8333, 0.1274], ["N", 1.0, 0.3333, 0.1274], ["Ga", 0.1667, 0.6667, 0.1701], ["Ga", 0.3333, 1.0, 0.1701], ["Ga", 0.1667, 0.1667, 0.1701], ["Ga", 0.3333, 0.5, 0.1701], ["Ga", 0.5, 0.8333, 0.1701], ["Ga", 0.5, 0.3333, 0.1701], ["Ga", 0.6667, 0.6667, 0.1701], ["Ga", 0.8333, 1.0, 0.1701], ["Ga", 0.6667, 0.1667, 0.1701], ["Ga", 0.8333, 0.5, 0.1701], ["Ga", 0.0, 0.8333, 0.1701], ["Ga", 1.0, 0.3333, 0.1701], ["N", 0.0, 0.5, 0.1841], ["N", 0.1667, 0.8333, 0.1841], ["N", 0.0, 0.0, 0.1841], ["N", 0.1667, 0.3333, 0.1841], ["N", 0.3333, 0.6667, 0.1841], ["N", 0.3333, 0.1667, 0.1841], ["N", 0.5, 0.5, 0.1841], ["N", 0.6667, 0.8333, 0.1841], ["N", 0.5, 0.0, 0.1841], ["N", 0.6667, 0.3333, 0.1841], ["N", 0.8333, 0.6667, 0.1841], ["N", 0.8333, 0.1667, 0.1841], ["Ga", 0.0, 0.5, 0.2268], ["Ga", 0.1667, 0.8333, 0.2268], ["Ga", 0.0, 0.0, 0.2268], ["Ga", 0.1667, 0.3333, 0.2268], ["Ga", 0.3333, 0.6667, 0.2268], ["Ga", 0.3333, 0.1667, 0.2268], ["Ga", 0.5, 0.5, 0.2268], ["Ga", 0.6667, 0.8333, 0.2268], ["Ga", 0.5, 0.0, 0.2268], ["Ga", 0.6667, 0.3333, 0.2268], ["Ga", 0.8333, 0.6667, 0.2268], ["Ga", 0.8333, 0.1667, 0.2268], ["N", 0.1667, 0.6667, 0.2408], ["N", 0.3333, 1.0, 0.2408], ["N", 0.1667, 0.1667, 0.2408], ["N", 0.3333, 0.5, 0.2408], ["N", 0.5, 0.8333, 0.2408], ["N", 0.5, 0.3333, 0.2408], ["N", 0.6667, 0.6667, 0.2408], ["N", 0.8333, 1.0, 0.2408], ["N", 0.6667, 0.1667, 0.2408], ["N", 0.8333, 0.5, 0.2408], ["N", 0.0, 0.8333, 0.2408], ["N", 1.0, 0.3333, 0.2408], ["H", 0.3333, 1.0, 0.2631], ["H", 0.1667, 0.1667, 0.2631], ["H", 0.3333, 0.5, 0.2631], ["H", 0.5, 0.8333, 0.2631], ["H", 0.6667, 0.6667, 0.2631], ["H", 0.6667, 0.1667, 0.2631], ["H", 0.8333, 0.5, 0.2631], ["H", 0.0, 0.8333, 0.2631], ["H", 1.0, 0.3333, 0.2631], ["O", 0.2323, 0.491, 0.767], ["O", 0.7662, 0.1031, 0.9603], ["O", 0.1407, 0.0595, 0.8094], ["Hf", 0.6763, 0.4953, 0.6801], ["O", 0.4459, 0.2409, 0.8544], ["O", 0.1267, 0.43, 0.6995], ["O", 0.4668, 0.1791, 0.7678], ["O", 0.3424, 0.3387, 0.9118], ["O", 0.4842, 0.9902, 0.6527], ["O", 0.5701, 0.3204, 0.706], ["Hf", 0.9603, 0.0502, 0.8096], ["Hf", 0.931, 0.3598, 0.6834], ["O", 0.1853, 0.5412, 0.8231], ["O", 0.8055, 0.1802, 0.7067], ["Hf", 0.5365, 0.1236, 0.8721], ["O", 0.3264, 0.9779, 0.8695], ["Ba", 0.8445, 0.6178, 0.812], ["Hf", 0.3365, 0.8066, 0.6787], ["O", 0.3184, 0.1348, 0.6548], ["O", 0.6164, 0.6643, 0.8], ["O", 0.1767, 0.814, 0.6516], ["O", 0.5129, 0.5127, 0.6559], ["Hf", 0.1608, 0.3834, 0.8504], ["O", 0.2129, 0.2388, 0.8623], ["Hf", 0.0129, 0.6957, 0.6798], ["Hf", 0.2525, 0.7509, 0.8126], ["O", 0.7373, 0.2776, 0.8718], ["O", 0.8631, 0.7316, 0.7627], ["O", 0.0886, 0.6471, 0.7839], ["Hf", 0.1391, 0.807, 0.8801], ["O", 0.3054, 0.647, 0.9606], ["O", 0.7008, 0.891, 0.7293], ["Hf", 0.4925, 0.8432, 0.7395], ["O", 0.3479, 0.1722, 0.9586], ["O", 0.0907, 0.9597, 0.876], ["Hf", 0.6861, 0.695, 0.7483], ["O", 0.0284, 0.2673, 0.8146], ["O", 0.864, 0.3846, 0.8092], ["Hf", 0.1605, 0.3341, 0.7357], ["O", 0.8309, 0.6512, 0.6529], ["Ba", 0.8548, 0.3174, 0.9221], ["O", 0.2774, 0.759, 0.9008], ["Hf", 0.8171, 0.1004, 0.7453], ["O", 0.5247, 0.1754, 0.9137], ["Hf", 0.4328, 0.4054, 0.87], ["O", 0.6021, 0.1299, 0.8276], ["Hf", 0.4729, 0.1421, 0.6816], ["O", 0.4189, 0.7089, 0.7022], ["O", 0.0116, 0.5196, 0.6523], ["Hf", 0.4916, 0.0513, 0.7919], ["O", 0.001, 0.0189, 0.6518], ["O", 0.8604, 0.4975, 0.6957], ["Ba", 0.7349, 0.7075, 0.9164], ["O", 0.9783, 0.5224, 0.9625], ["O", 0.5554, 0.4806, 0.7595], ["Hf", 0.8215, 0.2344, 0.8382], ["O", 0.8366, 0.8323, 0.9734], ["O", 0.4428, 0.7852, 0.8327], ["O", 0.4919, 0.6856, 0.7587], ["O", 0.4568, 0.9699, 0.707], ["Hf", 0.0482, 0.4484, 0.7887], ["Ba", 0.49, 0.9486, 0.9401], ["Hf", 0.6565, 0.8137, 0.8285], ["O", 0.7751, 0.0345, 0.8271], ["O", 0.6684, 0.3635, 0.9601], ["O", 0.0327, 0.8741, 0.6975], ["O", 0.6135, 0.7231, 0.8664], ["O", 0.282, 0.2936, 0.7641], ["O", 0.3451, 0.3942, 0.7113], ["Hf", 0.4434, 0.7479, 0.88], ["O", 0.0038, 0.6899, 0.9112], ["Ba", 0.1291, 0.1158, 0.9242], ["O", 0.3822, 0.4431, 0.8269], ["Ba", 0.1244, 0.8945, 0.7556], ["O", 0.3412, 0.6633, 0.65], ["O", 0.0539, 0.1433, 0.7138], ["Hf", 0.3331, 0.5038, 0.6782], ["O", 0.4951, 0.4974, 0.9579], ["O", 0.5602, 0.9587, 0.8862], ["O", 0.1354, 0.4867, 0.9192], ["O", 0.3129, 0.1155, 0.7108], ["Ba", 0.763, 0.9612, 0.676], ["Hf", 0.2435, 0.0802, 0.8458], ["O", 0.1005, 0.7247, 0.8417], ["O", 0.8562, 0.8553, 0.8259], ["Hf", 0.1337, 0.6534, 0.9373], ["Hf", 0.4116, 0.5033, 0.7853], ["O", 0.1703, 0.7241, 0.7045], ["O", 0.634, 0.036, 0.7641], ["O", 0.6281, 0.3082, 0.6535], ["O", 0.5969, 0.4635, 0.8975], ["O", 0.3721, 0.8493, 0.7726], ["O", 0.8629, 0.2137, 0.6514], ["O", 0.183, 0.3323, 0.9586], ["O", 0.9186, 0.0274, 0.7687], ["O", 0.973, 0.3023, 0.7546], ["Hf", 0.1369, 0.0706, 0.6852], ["Hf", 0.3148, 0.5004, 0.9312], ["O", 0.207, 0.838, 0.9604], ["O", 0.3077, 0.9614, 0.8133], ["O", 0.213, 0.3492, 0.6516], ["O", 0.6841, 0.6321, 0.7077], ["Hf", 0.434, 0.2927, 0.7399], ["Hf", 0.508, 0.328, 0.9346], ["O", 0.4898, 0.6999, 0.919], ["O", 0.323, 0.5201, 0.8784], ["O", 0.9794, 0.2964, 0.8694]]}, "definitions": "The barrier for holes is the channel's valence edge less the insulator's, and that for electrons is the insulator's conduction edge less the channel's. By our own rule, the glass's valence edge passes over one filled level for every 20 anions, which in oxides usually puts it 0.2 to 0.7 eV under the highest, and with nitrogen can put it further. Its conduction edge passes over up to as many empty levels that are spread over fewer than ten atoms.", "run_times": ["r²SCAN and HSE06 on the channel's crystal (4 atoms): 11 s on 16 vCPUs (Intel Xeon).", "melt, quench and vibrations of the glass with PET-MAD, 6 runs (98 atoms): 853 to 956 s each on 4 vCPUs (Intel Xeon).", "r²SCAN relaxation of the glass in the DFT code, 6 runs (98 atoms): 169 to 1,075 s each on 16 vCPUs (AMD EPYC, Intel Xeon).", "levels of the glass in the DFT code, once with HSE06 and twice with dielectric-dependent PBE0, 6 runs (98 atoms): 490 to 875 s each on 16 vCPUs (AMD EPYC, Intel Xeon).", "melt and quench of the insulator on the channel with PET-MAD, 10 runs (275 atoms): 776 to 3,564 s each on 16 vCPUs (AMD EPYC, Intel Xeon).", "r²SCAN relaxation of the stack in the DFT code, 10 runs (365 atoms): 426 to 1,045 s each on 16 vCPUs (AMD EPYC, Intel Xeon)."]}